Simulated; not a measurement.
{"formula": "KBrCl3", "space_group": "P1", "property": "refractive index and optical absorption", "method": {"name": "r²SCAN+rVV10 by independent particles, moved to HSE06's gap, without excitons, local fields, phonons or spin–orbit coupling", "program": "dft", "known_error": "In our tests on 54 crystals with direct gaps over 1.2 eV, it missed the refractive index measured below the gap by 3% on average, while Abbe numbers were about a quarter too high, and absorption near the edge was often only half the measured."}, "notes": ["Local fields, which are strong in a molecule or a molecular ion, would lower the index most along its bonds, and can halve the birefringence.", "The onsets share the error of HSE06's gap. In our tests on 150 semiconductors to which it gave 1 to 4 eV, HSE06 missed the measured gap by 0.3 eV on average, and was up to about 1 eV too narrow in ionic ones.", "Coordinates of k are in the reciprocal axes of the conventional cell.", "The remaining notes are on the crystal's structure and ground state.", "The gap of a halide in r²SCAN+rVV10 is typically 25 to 35% too narrow, by our tests."], "caution": "Some of these results are doubtful; see the notes after them.", "values": {"refractive_index_at_long_wavelengths": 1.95, "electronic_permittivity": 3.81, "refractive_index_at_589_nm": 2.05, "refractive_index_at_589_nm_by_polarisation": {"at 37° from c": 1.6, "at 47° from b": 2.06, "at 50° from b": 2.42}, "birefringence_at_long_wavelengths": 0.69, "birefringence_at_589_nm": 0.825, "abbe_number": 12, "onset_of_direct_absorption_at_1_per_μm_eV": 3.78, "onset_above_band_gap_eV": 0.18, "onset_of_direct_absorption_at_10_per_μm_eV": 3.88, "direct_absorption_at_589_nm_per_μm": 0, "efficiency_of_an_ideal_solar_cell_0.5_μm_thick_by_direct_absorption_percent": 0.4}, "structure": {"cell": {"a": 5.246, "b": 6.931, "c": 8.326, "alpha": 97.97, "beta": 90.19, "gamma": 100.09}, "sites": [["K", "1a", 0, 0, 0], ["K", "1a", 0.4759, 0.6451, 0.4805], ["Br", "1a", 0.4095, 0.1243, 0.3251], ["Br", "1a", 0.7588, 0.2829, 0.7333], ["Cl", "1a", 0.005, 0.8799, 0.3607], ["Cl", "1a", 0.2345, 0.6331, 0.1217], ["Cl", "1a", 0.4425, 0.476, 0.9551], ["Cl", "1a", 0.5039, -0.0321, 0.7869], ["Cl", "1a", 0.7858, 0.3343, 0.2754], ["Cl", "1a", 0.9763, 0.6008, 0.6947]], "relaxed_in": "r²SCAN+rVV10", "starting_structure": "a calculated one from the Open Quantum Materials Database"}, "ground_state": {"method": "r²SCAN+rVV10", "program": "dft", "energy_above_hull_meV_per_atom": 25, "magnetic_order": "none"}, "notes_on_the_results": {"notes": ["Every transition is moved up by 0.99 eV, which makes the least direct gap 3.63 eV, as in HSE06. The band gap in HSE06 is 3.60 eV, and without phonons nothing is absorbed between the two.", "The transition across r²SCAN+rVV10's least direct gap, at the zone-boundary point k = (0.5, 0, 0), is weak: its Kane energy 2|p|²/m is 0.04 eV, as a mean over polarisations. The first transition at that point whose mean Kane energy is 1 eV or more lies 0.37 eV higher.", "Some polarisation reaches 1 per μm at 3.76 eV, and at 3.91 eV all of them do, a spread of 0.15 eV. The first polarisation lies at 25° from b and the last at 43° from c, 82° apart.", "Up to 11 eV, the mean ε₂, smoothed by 0.1 eV, has peaks of 8.0 at 4.7 eV, 7.0 at 5.3 eV and 2.6 at 9.4 eV.", "Spin–orbit coupling, which is left out, narrows the band gap by 0.07 eV, and may move the onsets by as much."]}, "run_times": {"this_property": ["HSE06 single point with band energies (10 atoms, 40 k-points, bands at 6 k-points): 13 s on 16 vCPUs (AMD EPYC).", "r²SCAN+rVV10 single point with independent-particle optics (10 atoms, 60 k-points, 30-point k-mesh for the optics, 90 bands, k·p interpolation between the k-points): 84 s on 4 vCPUs (Intel Xeon).", "r²SCAN+rVV10 single point with independent-particle optics (10 atoms, 60 k-points, 1 k-point for the optics, 23 empty bands): 1.8 min on 4 vCPUs (Intel Xeon).", "Together these used 16 vCPU-minutes."]}}